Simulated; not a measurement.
{"formula": "CaPuO2(SeO3)2", "space_group": "P-1", "property": "magnetic ground state among collinear orders", "method": {"name": "r²SCAN+U (U = 1 eV on Pu)", "program": "dft", "known_error": "Our tests don't give its error for the magnetic order of a compound of Np or Pu, and it can choose the wrong order, or give one to a crystal that really has none."}, "notes": ["The moments are spins alone, and a site's is that within a sphere whose radius is about 0.4 of its atom's shortest bond.", "A label such as O2 counts that element's sites, in the structure's order.", "The values with spin–orbit coupling rest on a further run, with no atom moved and the spins started along c. All the others leave it out. A small change in an actinide's spin doesn't show that the coupling matters little.", "The moments on plutonium are the spins alone, without the orbital moment, which opposes the spin and is usually as large or larger. The real moments on plutonium, and their order, may be quite different, or they may vanish."], "caution": "Some of these results are doubtful; see the notes after them.", "structure": {"cell": {"a": 5.633, "b": 6.638, "c": 11.071, "alpha": 104.5, "beta": 94.29, "gamma": 110.04}, "sites": [["Ca", "2i", 0.1661, 0.2538, 0.4453], ["Pu", "2i", 0.3366, 0.741, 0.8301], ["Se", "2i", 0.1915, 0.1916, 0.8734], ["Se", "2i", 0.2334, 0.7039, 0.354], ["O", "2i", 0.0576, 0.5098, 0.6439], ["O", "2i", 0.0697, 0.6552, 0.9018], ["O", "2i", 0.1557, 0.9725, 0.7445], ["O", "2i", 0.1881, 0.9121, 0.4597], ["O", "2i", 0.3907, 0.414, 0.8354], ["O", "2i", 0.3976, 0.1757, 0.2461], ["O", "2i", 0.3993, 0.1294, 0.9661], ["O", "2i", 0.4241, 0.6195, 0.4356]], "relaxed_in": "r²SCAN+U (U = 1 eV on Pu)", "starting_structure": "a guess, made by putting other elements into another crystal's structure, and relaxing or resizing it with learned potentials"}, "values": {"magnetic_order": "ferromagnetic", "kind_of_order_is_decided_in_this_method": false, "net_moment_μB_per_formula_unit": 2.0, "magnetisation_T": 0.13, "site_moments_μB": {"Pu": 1.65, "O2": -0.12, "O6": -0.1}, "with_spin_orbit": {"sizes_of_spin_moments_μB": {"Pu": 1.53}, "net_spin_moment_μB_per_formula_unit": 1.87}, "without_it_on_the_same_k_points": {"sizes_of_spin_moments_μB": {"Pu": 1.65}, "net_spin_moment_μB_per_formula_unit": 2.0}, "list_of_orders": [{"order": "spins opposed in none of the Pu–Pu pairs at 4.19 Å, none at 5.63 Å, none at 6.07 Å and all at 7.34 Å", "energy_meV_per_magnetic_atom": 0.0}, {"order": "parallel spins", "energy_meV_per_magnetic_atom": 0}, {"order": "spins opposed in none of the Pu–Pu pairs at 4.19 Å, all at 5.63 Å, none at 6.07 Å and none at 7.34 Å", "energy_meV_per_magnetic_atom": 0.1}, {"order": "spins opposed in none of the Pu–Pu pairs at 4.19 Å, all at 5.63 Å, none at 6.07 Å and all at 7.34 Å", "energy_meV_per_magnetic_atom": 0.1}, {"order": "spins opposed in all of the Pu–Pu pairs at 4.19 Å, all at 5.63 Å, none at 6.07 Å and all at 7.34 Å", "energy_meV_per_magnetic_atom": 0.2}]}, "ground_state": {"method": "r²SCAN+U", "program": "dft", "energy_above_hull_meV_per_atom": 50}, "notes_on_the_results": {"notes": ["By their coarse meshes of k-points, the list's energies can be several meV off.", "The lowest orders that were compared lie within 1 meV per magnetic atom of each other, so in this method the crystal would order only below about 10 K, if at all, unless other pairs of spins couple more strongly.", "The magnetic order is undecided, since the lowest states are too close to rank with confidence. One of them has opposed spins and no net moment, and the values are for another.", "This is the lowest state found from 17 collinear starts. The list's distances and energies, per Pu, are from rougher runs with fewer k-points, on the structure relaxed from parallel spins. With the full k-points, and relaxed only where that promised a gain, the best other state lies within 0.1 meV per Pu of it. In the rougher runs, an opposed order at +0.3 meV per Pu has a gap in r²SCAN+U that is 0.05 eV wider than parallel spins'. The list leaves out further states, from +0.2 up.", "The electrons with a U may settle in several states, and this is the lowest that a search found in this cell."]}}